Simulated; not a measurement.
{"formula": "C15H13N3", "space_group": "P-1", "property": "electric field gradients and quadrupole couplings", "method": {"name": "r²SCAN+rVV10", "program": "dft", "known_error": "In our tests on 74 crystals, 83 quadrupole couplings of various elements lay typically 10% from the measured ones, and within 25% four times in five, though small ones can be far off."}, "notes": ["The gradients are for atoms at rest. Vzz is the tensor's principal value of largest size. A coupling is the size of eQVzz/h, for the isotope's tabulated quadrupole moment Q (Stone, IAEA, INDC(NDS)-0833, 2021). A site's number counts its element's sites in the structure's order.", "Our tests had no ²H, and no ¹⁴N in a molecule. Where water or a CH₃, NH₃ or NH₄ group turns, a measured coupling is an average, and can be far smaller.", "The remaining notes are on the crystal's structure and ground state.", "In a crystal of molecules, the gap in r²SCAN+rVV10 was typically 35 to 45% narrower than by G₀W₀ in our tests."], "caution": "Some of these results are doubtful; see the notes after them.", "values": {"sites": {"C1": {"Vzz_1e21_V_per_m2": -2.86, "asymmetry": 0.19}, "C2": {"Vzz_1e21_V_per_m2": -2.13, "asymmetry": 0.69}, "C3": {"Vzz_1e21_V_per_m2": 2.23, "asymmetry": 0.37}, "C4": {"Vzz_1e21_V_per_m2": 2.84, "asymmetry": 0.28}, "C5": {"Vzz_1e21_V_per_m2": 2.78, "asymmetry": 0.2}, "C6": {"Vzz_1e21_V_per_m2": -2.65, "asymmetry": 0.03}, "C7": {"Vzz_1e21_V_per_m2": -2.4, "asymmetry": 0.02}, "C8": {"Vzz_1e21_V_per_m2": 3.85, "asymmetry": 0.04}, "C9": {"Vzz_1e21_V_per_m2": 2.74, "asymmetry": 0.06}, "C10": {"Vzz_1e21_V_per_m2": 2.47, "asymmetry": 0.2}, "C11": {"Vzz_1e21_V_per_m2": 2.82, "asymmetry": 0.14}, "C12": {"Vzz_1e21_V_per_m2": 1.82, "asymmetry": 0.92}, "C13": {"Vzz_1e21_V_per_m2": 3.11, "asymmetry": 0.64}, "C14": {"Vzz_1e21_V_per_m2": 3.45, "asymmetry": 0.29}, "C15": {"Vzz_1e21_V_per_m2": 0.54, "asymmetry": 0.55}, "H1": {"Vzz_1e21_V_per_m2": 2.9, "asymmetry": 0.06, "isotope": "2H", "quadrupole_coupling_size_MHz": 0.201, "highest_NQR_line_MHz": 0.153}, "H2": {"Vzz_1e21_V_per_m2": 2.63, "asymmetry": 0.06, "isotope": "2H", "quadrupole_coupling_size_MHz": 0.181, "highest_NQR_line_MHz": 0.139}, "H3": {"Vzz_1e21_V_per_m2": 2.84, "asymmetry": 0.04, "isotope": "2H", "quadrupole_coupling_size_MHz": 0.196, "highest_NQR_line_MHz": 0.149}, "H4": {"Vzz_1e21_V_per_m2": 2.83, "asymmetry": 0.07, "isotope": "2H", "quadrupole_coupling_size_MHz": 0.195, "highest_NQR_line_MHz": 0.15}, "H5": {"Vzz_1e21_V_per_m2": 2.83, "asymmetry": 0.07, "isotope": "2H", "quadrupole_coupling_size_MHz": 0.195, "highest_NQR_line_MHz": 0.15}, "H6": {"Vzz_1e21_V_per_m2": 2.81, "asymmetry": 0.04, "isotope": "2H", "quadrupole_coupling_size_MHz": 0.194, "highest_NQR_line_MHz": 0.148}, "H7": {"Vzz_1e21_V_per_m2": 2.88, "asymmetry": 0.06, "isotope": "2H", "quadrupole_coupling_size_MHz": 0.199, "highest_NQR_line_MHz": 0.152}, "H8": {"Vzz_1e21_V_per_m2": 2.92, "asymmetry": 0.07, "isotope": "2H", "quadrupole_coupling_size_MHz": 0.202, "highest_NQR_line_MHz": 0.155}, "H9": {"Vzz_1e21_V_per_m2": 2.86, "asymmetry": 0.09, "isotope": "2H", "quadrupole_coupling_size_MHz": 0.198, "highest_NQR_line_MHz": 0.153}, "H10": {"Vzz_1e21_V_per_m2": 2.82, "asymmetry": 0.08, "isotope": "2H", "quadrupole_coupling_size_MHz": 0.195, "highest_NQR_line_MHz": 0.15}, "H11": {"Vzz_1e21_V_per_m2": 2.76, "asymmetry": 0.02, "isotope": "2H", "quadrupole_coupling_size_MHz": 0.191, "highest_NQR_line_MHz": 0.144}, "H12": {"Vzz_1e21_V_per_m2": 2.76, "asymmetry": 0.03, "isotope": "2H", "quadrupole_coupling_size_MHz": 0.191, "highest_NQR_line_MHz": 0.145}, "H13": {"Vzz_1e21_V_per_m2": 2.82, "asymmetry": 0.04, "isotope": "2H", "quadrupole_coupling_size_MHz": 0.195, "highest_NQR_line_MHz": 0.148}, "N1": {"Vzz_1e21_V_per_m2": -7.16, "asymmetry": 0.32, "Vzz_axis": "at 53° to its shortest bond (to C)", "isotope": "14N", "quadrupole_coupling_size_MHz": 3.54, "highest_NQR_line_MHz": 2.93}, "N2": {"Vzz_1e21_V_per_m2": -7.05, "asymmetry": 0.08, "Vzz_axis": "at 86° to its shortest bond (to C)", "isotope": "14N", "quadrupole_coupling_size_MHz": 3.49, "highest_NQR_line_MHz": 2.68}, "N3": {"Vzz_1e21_V_per_m2": -9.58, "asymmetry": 0.23, "Vzz_axis": "at 57° to its shortest bond (to C)", "isotope": "14N", "quadrupole_coupling_size_MHz": 4.73, "highest_NQR_line_MHz": 3.82}}}, "structure": {"cell": {"a": 7.467, "b": 8.199, "c": 11.261, "alpha": 76.02, "beta": 77.9, "gamma": 60.39}, "sites": [["C", "2i", 0.0048, 0.2967, 0.2539], ["C", "2i", 0.0365, 0.6286, 0.6373], ["C", "2i", 0.0783, 0.5912, 0.8543], ["C", "2i", 0.1522, 0.8153, 0.2421], ["C", "2i", 0.1689, 0.4353, 0.6352], ["C", "2i", 0.1649, 0.0711, 0.4072], ["C", "2i", 0.1911, 0.9707, 0.2047], ["C", "2i", 0.2046, 0.6984, 0.1561], ["C", "2i", 0.2109, 0.3992, 0.8505], ["C", "2i", 0.2559, 0.3234, 0.7424], ["C", "2i", 0.291, 0.7411, 0.0386], ["C", "2i", 0.3011, 0.887, 0.4702], ["C", "2i", 0.3208, 0.9008, 0.0113], ["C", "2i", 0.3535, 0.8635, 0.5822], ["C", "2i", 0.4929, 0.6787, 0.6514], ["H", "2i", 0.039, 0.6499, 0.9379], ["H", "2i", 0.0798, 0.7899, 0.3341], ["H", "2i", 0.1743, 0.5774, 0.1804], ["H", "2i", 0.1983, 0.3743, 0.5536], ["H", "2i", 0.2768, 0.3056, 0.9333], ["H", "2i", 0.2903, 0.9889, 0.6255], ["H", "2i", 0.3336, 0.6533, 0.9691], ["H", "2i", 0.3595, 0.1728, 0.7433], ["H", "2i", 0.3637, 0.7659, 0.4232], ["H", "2i", 0.3895, 0.9387, 0.921], ["H", "2i", 0.4134, 0.6452, 0.7398], ["H", "2i", 0.373, 0.3164, 0.328], ["H", "2i", 0.451, 0.4382, 0.3995], ["N", "2i", 0.0667, 0.2294, 0.4548], ["N", "2i", 0.1311, 0.1029, 0.2848], ["N", "2i", 0.2731, 0.0144, 0.0926]], "relaxed_in": "r²SCAN+rVV10", "starting_structure": "a measured one from the Crystallography Open Database"}, "ground_state": {"method": "r²SCAN+rVV10", "program": "dft", "energy_above_hull_meV_per_atom": 193, "magnetic_order": "none"}, "notes_on_the_results": {"notes": ["By Löwdin's projections, N1's p orbital along the axis of Vzz holds 1.57 electrons, and the two across it 1.19 each on average; N2's p orbital along the axis of Vzz holds 1.53 electrons, and the two across it 1.19 each on average; N3's p orbital along the axis of Vzz holds 1.61 electrons, and the two across it 1.15 each on average. These counts move charge from anions to cations, so they compare only between sites with like neighbours, and to about 0.03 electron. In our tests such counts followed large changes of a gradient, but not always those of about 10%.", "Where the asymmetry is near 1, Vzz's sign and axis say little.", "The remaining notes are on the crystal's structure and ground state.", "Its volume ends 6% smaller than in the measured structure from which it began. The calculation leaves out thermal and zero-point expansion."]}, "run_times": {"this_property": ["r²SCAN+rVV10 single point with electric field gradients (62 atoms, 75 k-points): 30 s on 16 vCPUs (Intel Xeon).", "r²SCAN+rVV10 single point (62 atoms, 75 k-points): 55 s on 16 vCPUs (Intel Xeon).", "Together these used 23 vCPU-minutes."]}}